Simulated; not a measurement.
{"formula": "BaGa2SiSe6", "space_group": "P1", "property": "large polarons", "method": {"name": "r²SCAN+rVV10, by Fröhlich's model and Feynman's solution of it, from the band masses, the Born charges and the vibrations at Γ, with the response to a field in r²SCAN", "program": "dft", "known_error": "In our tests on six simple semiconductors and halides, the electrons' coupling lay within 20% of the value that follows from measurements in five (listed by Devreese, arXiv:cond-mat/0004497) and was half of it in CuCl (whose measured phonon we took from memory), and holes, edges of d or f bands and compounds of Pb, Bi or Po weren't tested."}, "notes": ["Spin–orbit coupling is left out. Where an edge is made of the levels of Se, other than s levels, it can change that carrier's mass severalfold, and the other values change with the mass.", "Masses are in electron masses, at the polar phonons' energy from each band edge, and α is the Fröhlich coupling. The model leaves out short-range forces, which can trap a carrier whatever its α.", "Here k is in the reciprocal vectors of the cell that is given.", "The remaining notes are on the crystal's structure and ground state.", "The gap in r²SCAN+rVV10 is typically 20 to 30% too narrow, by our tests."], "structure": {"cell": {"a": 6.411, "b": 6.518, "c": 6.644, "alpha": 98.99, "beta": 103.7, "gamma": 98.1}, "sites": [["Ba", "1a", 0, 0, 0], ["Ga", "1a", 0.5352, 0.395, 0.8318], ["Ga", "1a", 0.7988, 0.5354, 0.423], ["Si", "1a", 0.3809, 0.8255, 0.5637], ["Se", "1a", 0.1252, 0.5983, 0.2958], ["Se", "1a", 0.244, 0.131, 0.5821], ["Se", "1a", 0.4367, 0.7412, 0.8892], ["Se", "1a", 0.5724, 0.2576, 0.1487], ["Se", "1a", 0.6999, 0.8804, 0.4719], ["Se", "1a", 0.8844, 0.4487, 0.7651]], "relaxed_in": "r²SCAN+rVV10", "starting_structure": "a calculated one from the Materials Project"}, "values": {"electron_frohlich_coupling": 1.86, "electron_polaron_binding_meV": 33, "electron_polaron_mass_m_e": 0.74, "hole_frohlich_coupling": null, "hole_polaron_binding_meV": null, "hole_polaron_mass_m_e": null, "mean_longitudinal_polar_phonon_meV": 17}, "ground_state": {"method": "r²SCAN+rVV10", "program": "dft", "energy_above_hull_meV_per_atom": 0, "magnetic_order": "none"}, "notes_on_the_results": {"notes": ["ε∞ is 6.23 and ε₀ is 12.8, and 1/ε∞ − 1/ε₀, as a mean over directions, is 0.0821. The longitudinal polar modes that screen most lie between 8 and 51 meV. One mean stands for them only roughly.", "Electrons, at the zone-boundary point k = (0, 0.5, −0.5): the conductivity mass is 0.45, and α uses ⟨√m⟩² = 0.58. Summed over the polar modes, α is 1.86, and with a mean phonon of 17 meV the length √(ħ/2mω) is 19.5 Å. The polaron is bound by 32.9 meV, and its mass is 0.74. With the band's anisotropy, the coupling is taken to add to the polaron's mass as α = 2.43 would in a round band. By direction and band, the masses run from about 0.20 to 1.5 or more, so one mass stands for them only roughly.", "Holes, at a point near k = (0.27, 0.29, 0.24): the conductivity mass is 0.90, and α uses ⟨√m⟩² = 0.97. Summed over the polar modes, α is 2.41, and with a mean phonon of 17 meV the length √(ħ/2mω) is 15.1 Å. The polaron is bound by 42.8 meV, and its mass is 1.5. By direction and band, the masses run from about 0.57 to 2.0 or more, so one mass stands for them only roughly. None of these numbers for the holes counts as a value, since in r²SCAN+rVV10 another valley at Γ, or a flat stretch of the band, lies within 0.05 eV of their edge, and the model leaves that out."]}, "run_times": {"this_property": ["r²SCAN+rVV10 finite-difference Γ-point phonons with their ground state (10 atoms, 60 k-points): 4.6 min on 16 vCPUs (AMD EPYC).", "r²SCAN DFPT permittivity and Born charges with their ground state (10 atoms, 60 k-points, further k-points of its own for the field's response): 48 s on 16 vCPUs (AMD EPYC).", "r²SCAN+rVV10 single point with band energies, 4 runs (10 atoms, 48 k-points): from 11 s (bands at 37 k-points) to 34 s (bands at 393 k-points) on 16 vCPUs (AMD EPYC), summing to 75 s.", "r²SCAN+rVV10 single point with band energies, 3 runs (10 atoms, 48 k-points): from 15 s (bands at 1 k-point) to 22 s (bands at 22 k-points) on 4 vCPUs (AMD EPYC), summing to 56 s.", "Together these used 1.8 vCPU-hours."]}}